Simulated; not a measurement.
{"formula": "C15H14Cl2N2O2", "space_group": "P-1", "property": "electric field gradients and quadrupole couplings", "method": {"name": "r²SCAN+rVV10", "program": "dft", "known_error": "In our tests on 74 crystals, 83 quadrupole couplings of various elements lay typically 10% from the measured ones, and within 25% four times in five, though small ones can be far off."}, "notes": ["The gradients are for atoms at rest. Vzz is the tensor's principal value of largest size. A coupling is the size of eQVzz/h, for the isotope's tabulated quadrupole moment Q (Stone, IAEA, INDC(NDS)-0833, 2021). A site's number counts its element's sites in the structure's order.", "Our tests had no ²H, and no ¹⁴N in a molecule. Where water or a CH₃, NH₃ or NH₄ group turns, a measured coupling is an average, and can be far smaller.", "The remaining notes are on the crystal's structure and ground state.", "In a crystal of molecules, the gap in r²SCAN+rVV10 was typically 35 to 45% narrower than by G₀W₀ in our tests."], "caution": "Some of these results are doubtful; see the notes after them.", "values": {"sites": {"C1": {"Vzz_1e21_V_per_m2": 4.38, "asymmetry": 0.2}, "C2": {"Vzz_1e21_V_per_m2": 0.71, "asymmetry": 0.28}, "C3": {"Vzz_1e21_V_per_m2": 3.29, "asymmetry": 0.55}, "C4": {"Vzz_1e21_V_per_m2": 3.05, "asymmetry": 0.57}, "C5": {"Vzz_1e21_V_per_m2": -2.53, "asymmetry": 0.28}, "C6": {"Vzz_1e21_V_per_m2": 1.97, "asymmetry": 0.3}, "C7": {"Vzz_1e21_V_per_m2": 2.14, "asymmetry": 0.35}, "C8": {"Vzz_1e21_V_per_m2": -3.02, "asymmetry": 0.44}, "C9": {"Vzz_1e21_V_per_m2": 1.99, "asymmetry": 0.4}, "C10": {"Vzz_1e21_V_per_m2": 3.82, "asymmetry": 0.22}, "C11": {"Vzz_1e21_V_per_m2": 2.42, "asymmetry": 0.18}, "C12": {"Vzz_1e21_V_per_m2": 3.14, "asymmetry": 0.84}, "C13": {"Vzz_1e21_V_per_m2": 0.83, "asymmetry": 0.06}, "C14": {"Vzz_1e21_V_per_m2": 3.21, "asymmetry": 0.97}, "C15": {"Vzz_1e21_V_per_m2": 2.18, "asymmetry": 0.33}, "H1": {"Vzz_1e21_V_per_m2": 2.83, "asymmetry": 0.05, "isotope": "2H", "quadrupole_coupling_size_MHz": 0.195, "highest_NQR_line_MHz": 0.149}, "H2": {"Vzz_1e21_V_per_m2": 2.67, "asymmetry": 0.03, "isotope": "2H", "quadrupole_coupling_size_MHz": 0.185, "highest_NQR_line_MHz": 0.14}, "H3": {"Vzz_1e21_V_per_m2": 3.44, "asymmetry": 0.17, "isotope": "2H", "quadrupole_coupling_size_MHz": 0.237, "highest_NQR_line_MHz": 0.188}, "H4": {"Vzz_1e21_V_per_m2": 2.61, "asymmetry": 0.09, "isotope": "2H", "quadrupole_coupling_size_MHz": 0.18, "highest_NQR_line_MHz": 0.139}, "H5": {"Vzz_1e21_V_per_m2": 2.6, "asymmetry": 0.1, "isotope": "2H", "quadrupole_coupling_size_MHz": 0.179, "highest_NQR_line_MHz": 0.139}, "H6": {"Vzz_1e21_V_per_m2": 2.79, "asymmetry": 0.1, "isotope": "2H", "quadrupole_coupling_size_MHz": 0.193, "highest_NQR_line_MHz": 0.149}, "H7": {"Vzz_1e21_V_per_m2": 2.8, "asymmetry": 0.04, "isotope": "2H", "quadrupole_coupling_size_MHz": 0.194, "highest_NQR_line_MHz": 0.147}, "H8": {"Vzz_1e21_V_per_m2": 2.93, "asymmetry": 0.08, "isotope": "2H", "quadrupole_coupling_size_MHz": 0.202, "highest_NQR_line_MHz": 0.156}, "H9": {"Vzz_1e21_V_per_m2": 2.87, "asymmetry": 0.07, "isotope": "2H", "quadrupole_coupling_size_MHz": 0.198, "highest_NQR_line_MHz": 0.152}, "H10": {"Vzz_1e21_V_per_m2": 2.9, "asymmetry": 0.07, "isotope": "2H", "quadrupole_coupling_size_MHz": 0.2, "highest_NQR_line_MHz": 0.154}, "H11": {"Vzz_1e21_V_per_m2": 2.71, "asymmetry": 0.02, "isotope": "2H", "quadrupole_coupling_size_MHz": 0.187, "highest_NQR_line_MHz": 0.141}, "H12": {"Vzz_1e21_V_per_m2": 2.86, "asymmetry": 0.08, "isotope": "2H", "quadrupole_coupling_size_MHz": 0.198, "highest_NQR_line_MHz": 0.152}, "H13": {"Vzz_1e21_V_per_m2": 2.79, "asymmetry": 0.03, "isotope": "2H", "quadrupole_coupling_size_MHz": 0.193, "highest_NQR_line_MHz": 0.146}, "H14": {"Vzz_1e21_V_per_m2": 2.83, "asymmetry": 0.04, "isotope": "2H", "quadrupole_coupling_size_MHz": 0.195, "highest_NQR_line_MHz": 0.148}, "O1": {"Vzz_1e21_V_per_m2": 17.8, "asymmetry": 0.67, "isotope": "17O", "quadrupole_coupling_size_MHz": 11.0, "highest_NQR_line_MHz": 3.08}, "O2": {"Vzz_1e21_V_per_m2": -14.8, "asymmetry": 0.22, "isotope": "17O", "quadrupole_coupling_size_MHz": 9.19, "highest_NQR_line_MHz": 2.73}, "N1": {"Vzz_1e21_V_per_m2": -8.27, "asymmetry": 0.03, "isotope": "14N", "quadrupole_coupling_size_MHz": 4.09, "highest_NQR_line_MHz": 3.1}, "N2": {"Vzz_1e21_V_per_m2": -6.52, "asymmetry": 0.33, "isotope": "14N", "quadrupole_coupling_size_MHz": 3.22, "highest_NQR_line_MHz": 2.68}, "Cl1": {"Vzz_1e21_V_per_m2": 35.9, "asymmetry": 0.16, "Vzz_axis": "towards a neighbouring C", "isotope": "35Cl", "quadrupole_coupling_size_MHz": 71.0, "highest_NQR_line_MHz": 35.6}, "Cl2": {"Vzz_1e21_V_per_m2": 35.2, "asymmetry": 0.08, "Vzz_axis": "towards a neighbouring C", "isotope": "35Cl", "quadrupole_coupling_size_MHz": 69.5, "highest_NQR_line_MHz": 34.8}}}, "structure": {"cell": {"a": 7.061, "b": 8.684, "c": 12.584, "alpha": 90.26, "beta": 87.96, "gamma": 68.71}, "sites": [["C", "2i", 0.0237, 0.3073, 0.4338], ["C", "2i", 0.0455, 0.1576, 0.8893], ["C", "2i", 0.0743, 0.5931, 0.6616], ["C", "2i", 0.0656, 0.7101, 0.0303], ["C", "2i", 0.1146, 0.63, 0.8547], ["C", "2i", 0.203, 0.5573, 0.0595], ["C", "2i", 0.2279, 0.0568, 0.5804], ["C", "2i", 0.2276, 0.0273, 0.4716], ["C", "2i", 0.2561, 0.4743, 0.8762], ["C", "2i", 0.3014, 0.4366, 0.9819], ["C", "2i", 0.332, 0.9284, 0.6467], ["C", "2i", 0.3347, 0.8683, 0.43], ["C", "2i", 0.4461, 0.2703, 0.0128], ["C", "2i", 0.4374, 0.7723, 0.6033], ["C", "2i", 0.4414, 0.7403, 0.4948], ["H", "2i", -0.0249, 0.795, 0.1912], ["H", "2i", 0.0067, 0.9465, 0.1049], ["H", "2i", 0.0399, 0.1967, 0.2501], ["H", "2i", 0.0966, 0.6855, 0.5067], ["H", "2i", 0.1248, 0.3619, 0.4689], ["H", "2i", 0.1519, 0.1803, 0.6136], ["H", "2i", 0.2078, 0.1091, 0.905], ["H", "2i", 0.2313, 0.5319, 0.1428], ["H", "2i", 0.3246, 0.3861, 0.8123], ["H", "2i", 0.3328, 0.9508, 0.7313], ["H", "2i", 0.3613, 0.2016, 0.052], ["H", "2i", 0.472, 0.3799, 0.54], ["H", "2i", 0.4459, 0.7175, 0.9309], ["H", "2i", 0.469, 0.8018, 0.0562], ["O", "2i", 0.132, 0.1417, 0.4], ["O", "2i", 0.1667, 0.4438, 0.6509], ["N", "2i", 0.0232, 0.7465, 0.9285], ["N", "2i", 0.0511, 0.6825, 0.7525], ["Cl", "2i", 0.3333, 0.8344, 0.2947], ["Cl", "2i", 0.4308, 0.3889, 0.3148]], "relaxed_in": "r²SCAN+rVV10", "starting_structure": "a measured one from the Crystallography Open Database"}, "ground_state": {"method": "r²SCAN+rVV10", "program": "dft", "energy_above_hull_meV_per_atom": 270, "magnetic_order": "none"}, "notes_on_the_results": {"notes": ["By Löwdin's projections, Cl1's p orbital along the axis of Vzz holds 1.26 electrons, and the two across it 1.93 each on average; Cl2's p orbital along the axis of Vzz holds 1.27 electrons, and the two across it 1.94 each on average. These counts move charge from anions to cations, so they compare only between sites with like neighbours, and to about 0.03 electron. In our tests such counts followed large changes of a gradient, but not always those of about 10%.", "Where the asymmetry is near 1, Vzz's sign and axis say little.", "The remaining notes are on the crystal's structure and ground state.", "Its volume ends 6% smaller than in the measured structure from which it began. The calculation leaves out thermal and zero-point expansion."]}, "run_times": {"this_property": ["r²SCAN+rVV10 single point with electric field gradients (70 atoms, 72 k-points): 23 s on 16 vCPUs (AMD EPYC).", "r²SCAN+rVV10 single point (70 atoms, 72 k-points): 51 s on 16 vCPUs (AMD EPYC).", "Together these used 20 vCPU-minutes."]}}